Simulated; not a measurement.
{"formula": "Ba4NiTc2O12", "space_group": "R-3m", "property": "effective masses", "method": {"name": "r²SCAN+U without spin–orbit coupling or phonons, as the bare bands' conductivity masses, averaged over each edge's carriers at 300 K", "program": "The DFT code and BoltzTraP2 26.3.1", "known_error": "We have no test on magnets, whose masses depend strongly on the functional and the U."}, "notes": ["A carrier's mass is the harmonic mean over directions.", "The distance to the next band is the least at one k-point, among the states within 0.1 eV of the edge.", "A density-of-states mass is that of one band with both spins which would hold as many carriers.", "The moments are held in their order, which a real crystal may have lost at 300 K. Another order, even of nearly the same energy, can halve or double a heavy mass.", "These masses can depend strongly on the U, and with the same U two codes differed by a quarter in one of our tests. Real carriers in such a crystal may hop as small polarons, which are left out.", "Coordinates of k are in the reciprocal axes of the conventional cell.", "The remaining notes are on the crystal's structure and ground state.", "In our tests on oxides of divalent Mn or Ni, the gap in r²SCAN with a U was mostly too narrow, by up to 1.8 eV.", "r²SCAN+U can choose the wrong magnetic order, or give one to a crystal that really has none."], "caution": "The crystal's structure or ground state is in some doubt; see the notes after the results.", "structure": {"cell": {"a": 5.685, "c": 27.618}, "sites": [["Ba", "6c", 0, 0, 0.1291], ["Ba", "6c", 0, 0, 0.2925], ["Ni", "3a", 0, 0, 0], ["Tc", "6c", 0, 0, 0.4196], ["O", "18h", 0.1562, 0.8438, 0.4545], ["O", "18h", 0.1585, 0.8415, 0.623]], "relaxed_in": "r²SCAN+U (U = 2.4 eV on Ni)", "starting_structure": "a guess, made by putting other elements into another crystal's structure, and relaxing or resizing it with learned potentials"}, "values": {"electron_mass_mₑ": 2.7, "electron_masses_by_direction_mₑ": {"in the ab plane": 2.0, "along c": 8.0}, "electron_density_of_states_mass_mₑ": 5.8, "effective_density_of_conduction_states_at_300_K_per_cm3": 3.5e+20, "conduction_bottom_at": "near k = (0, 0.52, 0.17)", "distance_to_the_next_conduction_band_of_its_spin_eV": 0.03, "distance_to_the_conduction_bottom_of_the_other_spin_eV": 0.02, "hole_mass_mₑ": 2.7, "hole_masses_by_direction_mₑ": {"in the ab plane": 2.0, "along c": 8.2}, "hole_density_of_states_mass_mₑ": 6.5, "effective_density_of_valence_states_at_300_K_per_cm3": 4.1e+20, "valence_top_at": "zone-boundary point k = (0.5, 0, 0.5)", "distance_to_the_next_valence_band_of_its_spin_eV": 0.0, "distance_to_the_valence_top_of_the_other_spin_eV": 0.05}, "ground_state": {"method": "r²SCAN+U", "program": "dft", "energy_above_hull_meV_per_atom": 0, "magnetic_order": "ferromagnetic", "kind_of_order_is_decided_in_this_method": false}, "notes_on_the_results": {"notes": ["The remaining notes are on the crystal's structure and ground state.", "The magnetic order is undecided, since the lowest states are too close to rank with confidence."]}, "run_times": {"this_property": ["r²SCAN+U single point with band energies, 6 runs (19 atoms, 200 k-points, spin-polarised): from 23 s (bands at 32 k-points) to 1.8 min (bands at 254 k-points) on 16 vCPUs (Intel Xeon), summing to 7.3 min.", "BoltzTraP2, band interpolation and Boltzmann transport (19 atoms, 25 bands, 450 irreducible k-points): 10 s on 4 vCPUs (Intel Xeon).", "Together these used 2.0 vCPU-hours."]}}